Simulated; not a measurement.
{"formula": "Sc2InAl", "space_group": "I4/mmm", "property": "relaxed structure and formation energy", "method": {"name": "r²SCAN", "program": "dft", "known_error": "On alloys and other crystals with few anions or none in our tests, it missed measured formation enthalpies by 0.05 eV per atom and volumes by 1.5% on average. Its competing phases and elements may have used any of our builds. Put on one zero, their energies agreed within 0.13 meV per atom in nine of ten, but about one magnetic run in fifty ended in another state."}, "notes": ["A learned potential took the relaxation's first steps, and DFT finished it. No distortion of lower symmetry was looked for, except any that an order of spins or orbitals brings, so the crystal may be unstable against one.", "The hull is built from a list of measured and predicted phases of these elements, in the same method. Most of those were relaxed by a learned potential and then loosely by DFT, which in a few left the potential's cell as it was.", "In our tests the cohesive energies of 22 transition metals missed by 0.4 eV per atom on average, and a compound carries its elements' errors in proportion.", "The states at the Fermi level are averaged over about 0.1 eV.", "The formation energy is relative to hcp Sc (ferromagnetic in r²SCAN, unlike the real metal; the moments lower that metal by about 40 meV per Sc atom), tetragonal In and fcc Al.", "r²SCAN can give a metal moments that are too large, or that the real one lacks, and can choose the wrong order."], "structure": {"cell": {"a": 4.406, "c": 8.566}, "sites": [["Sc", "4d", 0, 0.5, 0.25], ["In", "2a", 0, 0, 0], ["Al", "2b", 0, 0, 0.5]], "relaxed_in": "r²SCAN", "before_relaxation": {"source": "a calculated one from the Alexandria database", "space_group": "I4/mmm", "cell": {"a": 4.444, "c": 8.486}, "sites": [["Sc", "4d", 0, 0.5, 0.25], ["In", "2a", 0, 0, 0], ["Al", "2b", 0, 0, 0.5]]}}, "values": {"formation_energy_eV_per_atom": -0.5, "energy_above_hull_meV_per_atom": 17, "cohesive_energy_eV_per_atom": 4.01, "band_gap_eV": 0.0, "states_at_fermi_level_per_eV_per_atom": 0.53, "unenhanced_sommerfeld_coefficient_mJ_per_K2_per_mol_of_atoms": 1.24, "density_g_per_cm3": 4.63, "volume_Å3_per_atom": 20.79, "magnetic_order": "antiferromagnetic", "kind_of_order_is_decided_in_this_method": true, "net_moment_μB_per_formula_unit": 0.0, "dimensions_of_bonding": 3, "is_polar": false, "nearest_neighbours_Å": {"Sc–Al": 3.07, "Sc–In": 3.07}, "neighbours": {"Sc": "4 In at 3.07 Å, 4 Al at 3.07 Å and 4 Sc at 3.12 Å [cuboctahedron]", "In": "8 Sc at 3.07 Å and 4 Al at 3.12 Å [cuboctahedron]", "Al": "8 Sc at 3.07 Å and 4 In at 3.12 Å [cuboctahedron]"}, "lowest_mixture_of_other_formulas": [{"formula": "ScAl2", "space_group": "Fd-3m", "share_of_atoms": 0.375, "formation_energy_eV_per_atom": -0.53, "structure_is_from": "the Materials Project"}, {"formula": "Sc2In", "space_group": "P6_3/mmc", "share_of_atoms": 0.375, "formation_energy_eV_per_atom": -0.477, "structure_is_from": "the Materials Project"}, {"formula": "ScIn", "space_group": "P4/mmm", "share_of_atoms": 0.25, "formation_energy_eV_per_atom": -0.556, "structure_is_from": "the Materials Project"}], "energy_above_that_mixture_meV_per_atom": 17}, "notes_on_the_results": {"notes": ["Another structure of this formula, one from Alexandria in space group P4/mmm, lies 8 meV per atom below the crystal. That structure has a formation energy of −0.508 eV per atom and 20.8 Å³ per atom, and is listed with 4 atoms in its primitive cell. On its own mesh of k-points, that structure's gap is zero in r²SCAN."]}, "run_times": {"relaxation_and_ground_state": ["The learned potential PET-MAD, first guess at the structure, which DFT may not use (4 atoms): 12 s on 4 vCPUs (AMD EPYC).", "r²SCAN single point, 8 runs: from 5 s (4 atoms, 600 k-points, light settings) to 13 s (8 atoms, 300 k-points, spin-polarised, light settings) on 4 vCPUs (Intel Xeon), summing to 76 s.", "r²SCAN single point, 4 runs (8 atoms, spin-polarised): from 5 s (300 k-points, light settings) to 10 s (1,600 k-points) on 16 vCPUs (AMD EPYC), summing to 27 s.", "r²SCAN relaxation (4 atoms, 432 k-points, spin-polarised, 5 steps): 13 s on 4 vCPUs (Intel Xeon).", "r²SCAN relaxation, 5 runs (spin-polarised): from 8 s (8 atoms, 216 k-points, 6 steps) to 23 s (8 atoms, 1,600 k-points, 5 steps) on 16 vCPUs (AMD EPYC), summing to 65 s.", "r²SCAN single point with band energies (8 atoms, 1,600 k-points, bands at 144 k-points, spin-polarised): 14 s on 16 vCPUs (AMD EPYC).", "Together these used 35 vCPU-minutes."]}}